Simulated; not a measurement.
{"series": "Conductors on both sides of 4 atomic planes of ZrN(001)", "what_changes": "the conductor, and with it the match of the lattices", "about": "These values are gathered from the members' own records, and the series may have further members that aren't given here. A pair of members is compared in the methods that have both. The methods disagree on it if two put it in opposite orders, each by more than any stated margin, and it's otherwise too close to tell if one is within that margin. Signs are counted likewise. A percentage is null where the mean size is within the margin. Agreement between methods doesn't show that they're right.", "quantities": [{"quantity": "the specific resistance at 300 K, in fΩ m²", "methods_and_checks": ["Landauer transmission at zero bias between perfect leads, by plane-wave DFT, with every method on one structure. The value is 1/G − (1/G₁ + 1/G₂)/2, where G₁ and G₂ are the ballistic conductances of the two leads alone. This method missed its lab check. On sharp joins of 27 pairs of elemental metals, the main method differed from the resistances measured in cold, mostly sputtered multilayers by a factor of 1.8 on average, with 16 too high, and several off by over threefold. A magnet counted by a quarter of the sum of its two spins' resistances. Without the 4 pairs that mix most in those samples the mean factor was 1.6. Where two pairs' measurements differ by over 75%, it ordered them rightly 83% of the time. Through a layer of h-BN it was many orders of magnitude under the one measurement, whose transferred sheet may not have been in clean contact. We found no usable measurement for a conducting liner, a residue or a compound's join."], "members": [{"member": "Cu(111)", "note": "15:8:15 cells of Cu:ZrN:Cu, with their closest rows of metal atoms 0° apart and strains of up to 1.7%. Other forms, in r²SCAN: 3.24 (0.00 J/m² higher).", "r²SCAN": 3.29, "PBEsol": 2.93, "LAK": 3.41}, {"member": "Ir(111)", "note": "5:3:5 cells of Ir:ZrN:Ir, with their closest rows of metal atoms 14° apart and strains of up to 1.8%.", "r²SCAN": 23.0, "PBEsol": 17.9, "LAK": 25.6, "PBEsol+SOC": 19.7}, {"member": "Mo(110)", "note": "6:4:6 cells of Mo:ZrN:Mo, with their closest rows of metal atoms 11° apart and strains of up to 2.0%. Other forms, in r²SCAN: 2.97 (0.01 J/m² higher).", "r²SCAN": 2.26, "PBEsol": 2.07, "LAK": 2.41}, {"member": "Rh(111)", "note": "5:3:5 cells of Rh:ZrN:Rh, with their closest rows of metal atoms 14° apart and strains of up to 1.6%.", "r²SCAN": 19.3, "PBEsol": 14.9, "LAK": 21.8}, {"member": "Ru(0001)", "note": "5:3:5 cells of Ru:ZrN:Ru, with their closest rows of metal atoms 14° apart and strains of up to 1.4%.", "r²SCAN": 3.15, "PBEsol": 2.82, "LAK": 3.34}], "agreement": {"margin": 0.02, "all methods": {"on_each_member's_sign": {"agree": 5, "disagree": 0}, "on_each_pair's_order": {"agree": 10, "disagree": 0}}, "PBEsol against r²SCAN": {"on_each_member's_sign": {"agree": 5, "disagree": 0}, "on_each_pair's_order": {"agree": 10, "disagree": 0}, "mean_difference": -2.08, "mean_absolute_difference_as_percent_of_the_mean_size": 20.4, "mean_absolute_difference_in_changes_between_members_as_percent_of_their_mean_size": 24.1}, "LAK against r²SCAN": {"on_each_member's_sign": {"agree": 5, "disagree": 0}, "on_each_pair's_order": {"agree": 10, "disagree": 0}, "mean_difference": 1.11, "mean_absolute_difference_as_percent_of_the_mean_size": 10.9, "mean_absolute_difference_in_changes_between_members_as_percent_of_their_mean_size": 12.7}}}, {"quantity": "the work of adhesion (the least, where several interfaces were parted), in J/m²", "methods_and_checks": ["Plane-wave DFT, at 0 K, with the other methods as single points. Works of adhesion missed our lab check, on 12 similar pairs, nearly all with Cu. Clean cells at 0 K differed from the measurements, most of which were made hot, by 99% of their size on average (10 too high)."], "members": [{"member": "Cu(111)", "note": "15:8:15 cells of Cu:ZrN:Cu, with their closest rows of metal atoms 0° apart and strains of up to 1.7%.", "r²SCAN": 1.67, "PBEsol": 1.65, "RPBE": 1.0}, {"member": "Ir(111)", "note": "5:3:5 cells of Ir:ZrN:Ir, with their closest rows of metal atoms 14° apart and strains of up to 1.8%.", "r²SCAN": 3.11, "PBEsol": 2.66, "RPBE": 2.2}, {"member": "Mo(110)", "note": "6:4:6 cells of Mo:ZrN:Mo, with their closest rows of metal atoms 11° apart and strains of up to 2.0%.", "r²SCAN": 2.39, "PBEsol": 2.52, "RPBE": 1.81}, {"member": "Rh(111)", "note": "5:3:5 cells of Rh:ZrN:Rh, with their closest rows of metal atoms 14° apart and strains of up to 1.6%.", "r²SCAN": 2.82, "PBEsol": 2.45, "RPBE": 1.93}, {"member": "Ru(0001)", "note": "5:3:5 cells of Ru:ZrN:Ru, with their closest rows of metal atoms 14° apart and strains of up to 1.4%.", "r²SCAN": 2.4, "PBEsol": 2.44, "RPBE": 1.7}], "agreement": {"margin": 0.05, "all methods": {"on_each_member's_sign": {"agree": 5, "disagree": 0}, "on_each_pair's_order": {"agree": 7, "disagree": 1, "too_close_to_tell": 2}}, "PBEsol against r²SCAN": {"on_each_member's_sign": {"agree": 5, "disagree": 0}, "on_each_pair's_order": {"agree": 7, "disagree": 1, "too_close_to_tell": 2}, "mean_difference": -0.134, "mean_absolute_difference_as_percent_of_the_mean_size": 8.2, "mean_absolute_difference_in_changes_between_members_as_percent_of_their_mean_size": 47.4}, "RPBE against r²SCAN": {"on_each_member's_sign": {"agree": 5, "disagree": 0}, "on_each_pair's_order": {"agree": 9, "disagree": 0, "too_close_to_tell": 1}, "mean_difference": -0.75, "mean_absolute_difference_as_percent_of_the_mean_size": 30.3, "mean_absolute_difference_in_changes_between_members_as_percent_of_their_mean_size": 26.6}}}]}